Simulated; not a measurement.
{"formula": "KGe2V3O9", "space_group": "P6_3/mmc", "property": "effective masses", "method": {"name": "r²SCAN+U without spin–orbit coupling or phonons, as the bare bands' conductivity masses, averaged over each edge's carriers at 300 K", "program": "The DFT code and BoltzTraP2 26.3.1"}, "notes": ["A carrier's mass is the harmonic mean over directions.", "The distance to the next band is the least at one k-point, among the states within 0.1 eV of the edge.", "The masses are averaged over magnetic domains.", "The moments are held in their order, which a real crystal may have lost at 300 K. Another order, even of nearly the same energy, can halve or double a heavy mass.", "Values are capped at 50 mₑ. A heavier mass is only rough, and the interpolation's noise can make it far too light.", "These masses can depend strongly on the U, and with the same U two codes differed by a quarter in one of our tests. Real carriers in such a crystal may hop as small polarons, which are left out.", "The remaining notes are on the crystal's structure and ground state.", "In our tests on oxides, the gap in r²SCAN with a U missed measured ones by 0.5 eV on average, and was about as often too wide as too narrow.", "r²SCAN+U can choose the wrong magnetic order, or give one to a crystal that really has none."], "caution": "Some of these results are doubtful; see the notes after them.", "values": {"electron_mass_mₑ": 23, "electron_masses_by_direction_mₑ": {"in the ab plane": 15, "along c": "over 50"}, "electron_density_of_states_mass_mₑ": 14, "effective_density_of_conduction_states_at_300_K_per_cm3": 1.4e+21, "distance_to_the_next_conduction_band_of_its_spin_eV": 0.0, "hole_mass_mₑ": 25, "hole_masses_by_direction_mₑ": {"in the ab plane": 17, "along c": "over 50"}, "hole_density_of_states_mass_mₑ": 15, "effective_density_of_valence_states_at_300_K_per_cm3": 1.4e+21, "distance_to_the_next_valence_band_of_its_spin_eV": 0.0}, "structure": {"cell": {"a": 5.883, "c": 13.661}, "sites": [["K", "2c", "1/3", "2/3", 0.25], ["Ge", "4e", 0, 0, 0.1225], ["V", "6g", 0.5, 0, 0], ["O", "2b", 0, 0, 0.25], ["O", "4f", "1/3", "2/3", 0.5683], ["O", "12k", 0.1656, 0.3312, 0.0855]], "relaxed_in": "r²SCAN+U (U = 1 eV on V)", "starting_structure": "a calculated one from the Materials Project"}, "ground_state": {"method": "r²SCAN+U", "program": "dft", "energy_above_hull_meV_per_atom": 0, "magnetic_order": "antiferromagnetic"}, "notes_on_the_results": {"notes": ["Electrons: 15.2 mₑ in the ab plane and 1000 along c, with a harmonic mean of 22.6. Their density-of-states mass, with all bands and valleys, is 14.4 mₑ. Two bands of one spin meet at the edge, to within 5 meV.", "Holes: 16.7 mₑ in the ab plane and 4600 along c, with a harmonic mean of 25.0. Their density-of-states mass, with all bands and valleys, is 14.7 mₑ. Two bands of one spin meet at the edge, to within 5 meV.", "The gap of these bands, 1.43 eV, is well under HSE06's, 3.02, but HSE06 can overstate the gaps of such compounds, so either may be the nearer.", "The magnetic cell is twice as large as the crystal's primitive cell. That folds the bands, so the next band can be the same one, brought from another wavevector.", "The remaining notes are on the crystal's structure and ground state.", "In its magnetic order, a distortion shifts atoms by up to 0.05 Å, which is averaged out in the structure that is given."], "on_the_method": {"known_error": "We have no test on magnets or on bands as narrow as its electrons' and holes', whose masses depend strongly on the functional and the U, and whose real carriers often hop as small polarons."}}, "run_times": {"this_property": ["r²SCAN+U single point with band energies, 8 runs (60 atoms, 72 k-points, spin-polarised): from 99 s (bands at 2 k-points) to 9.2 min (bands at 160 k-points) on 16 vCPUs (AMD EPYC), summing to 48 min.", "BoltzTraP2, band interpolation and Boltzmann transport (60 atoms, 28 bands, 83 irreducible k-points): 5 s on 4 vCPUs (AMD EPYC).", "Together these used 13 vCPU-hours."]}}